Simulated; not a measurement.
{"formula": "Pu2Cl5", "space_group": "C2/c", "property": "refractive index and optical absorption", "method": {"name": "r²SCAN+rVV10 by independent particles, moved to HSE06's gap, without excitons, local fields, phonons or spin–orbit coupling", "program": "dft", "known_error": "We have no test on magnets, and in our tests on 54 other crystals with direct gaps over 1.2 eV, it missed the refractive index measured below the gap by 3% on average."}, "notes": ["Spin–orbit coupling, which is left out, splits a partly filled f shell, and may change the gap and this spectrum markedly.", "The onsets share the error of HSE06's gap. We have no test on such magnets, and in our tests on four magnetic dioxides of actinides HSE06 missed the measured gap by 0.3 eV on average.", "Coordinates of k are in the reciprocal axes of the conventional cell.", "The remaining notes are on the crystal's structure and ground state.", "A partly filled 5f shell has several states in r²SCAN, and a calculation can end in one that is up to 0.1 eV per atom above the lowest, with another gap and another ranking of the magnetic orders. In our tests, r²SCAN put plutonium's dihalides, Pu₂Cl₅ and Pu₂Br₅ 50 to 150 meV per atom below mixtures of the metal and the trihalide. That is doubtful, since a study of the phase diagram of Pu and PuCl₃ found no lower chloride (Los Alamos report LADC-5728).", "r²SCAN puts the filled 5f levels of plutonium too high and the empty ones too low, so the real gap may be much wider than r²SCAN's, as it was by 1.5 to 2 eV in our tests of three dioxides.", "r²SCAN+rVV10 can choose the wrong magnetic order, or give one to a crystal that really has none."], "caution": "Some of these results are doubtful; see the notes after them.", "values": {"refractive_index_at_long_wavelengths": 3.34, "electronic_permittivity": 11.2, "refractive_index_at_589_nm": 2.04, "refractive_index_at_589_nm_by_polarisation": {"at 10° from a": 1.85, "at 18° from c": 2.14, "along b": 2.14}, "birefringence_at_long_wavelengths": 2.536, "birefringence_at_589_nm": 0.29, "abbe_number": null, "onset_of_direct_absorption_at_1_per_μm_eV": 0.45, "onset_above_band_gap_eV": 0.02, "onset_of_direct_absorption_at_10_per_μm_eV": 0.46, "direct_absorption_at_589_nm_per_μm": 1.7, "efficiency_of_an_ideal_solar_cell_0.5_μm_thick_by_direct_absorption_percent": 9.5}, "structure": {"cell": {"a": 15.157, "b": 6.415, "c": 7.323, "beta": 97.52}, "sites": [["Pu", "8f", 0.1143, 0.2255, 0.0805], ["Cl", "4e", 0, 0.9252, 0.25], ["Cl", "8f", 0.0851, 0.3742, 0.4304], ["Cl", "8f", 0.2186, 0.0793, 0.8117]], "relaxed_in": "r²SCAN+rVV10", "starting_structure": "a calculated one from the Open Quantum Materials Database"}, "ground_state": {"method": "r²SCAN+rVV10", "program": "dft", "energy_above_hull_meV_per_atom": 0, "magnetic_order": "ferromagnetic"}, "notes_on_the_results": {"notes": ["Every transition is moved up by 0.27 eV, which makes the least direct gap 0.45 eV, as in HSE06. The band gap in HSE06 is 0.43 eV, and without phonons nothing is absorbed between the two.", "The transition across r²SCAN+rVV10's least direct gap, at the zone-boundary point k = (1, 0, 0), is weak: its Kane energy 2|p|²/m is 0.02 eV, as a mean over polarisations. No transition at that point up to 3.0 eV higher has a mean Kane energy of 1 eV. But absorption is strong just above that gap, so the transition across the least direct gap doesn't describe the edge.", "The polarisations' onsets lie close together: their spread, from where one reaches 1 per μm to where all do, is 0.04 eV.", "Up to 7 eV, the mean ε₂, smoothed by 0.1 eV, has peaks of 19 at 0.5 eV, 0.53 at 1.8 eV and 1.5 at 3.5 eV.", "Light of 589 nm lies above the direct gap, so the index there is the real part of a complex one, which we haven't tested and which can change fast with the wavelength. The mean index rises by 0.2094 from 656 to 486 nm, for an Abbe number of 5.0, which doesn't count, since the crystal absorbs at or near those wavelengths.", "Sunlight (AM1.5G) offers 66.8 mA/cm² above the band gap of 0.43 eV, of which a film 500 nm thick on a mirror, with no reflection at its front, absorbs 59.3. With only the radiative loss of a perfect absorber with that gap, a film's efficiency would be 9.5%. That is as uncertain as the absorption near the edge.", "The shift exceeds the gap that it corrects, so the strength of the absorption near the edge is uncertain. Where that absorption is strong, the index is uncertain too, even at long wavelengths. In a magnet one shift for all transitions is crude, and those within an ion's own shell, which colour many such crystals, are missing. With Pu, spin–orbit coupling could lower the edge by anything from almost nothing to about 1.2 eV, and no value from this spectrum is corrected for that. If p, d or f levels of Pu form a band edge, spin–orbit coupling mixes them, which can brighten a weak or forbidden transition, though not one that parity forbids. r²SCAN+rVV10 misplaces the f levels of Pu, so the transitions from or to them are unreliable.", "The remaining notes are on the crystal's structure and ground state.", "The ground state's moments on plutonium are the spins alone, without the orbital moments that spin–orbit coupling brings. The real moments on plutonium, and their order, may be quite different, or they may vanish."]}, "run_times": {"this_property": ["HSE06 single point with band energies, 3 runs (14 atoms, 30 k-points, spin-polarised): from 14 min to 45 min (both of those: bands at 11 k-points) on 16 vCPUs, summing to 76 min.", "PBEsol+U single point, 2 runs (14 atoms, 9 k-points, spin-polarised): 28 to 39 s each on 4 vCPUs (Intel Xeon).", "PBEsol+U search for the lowest filling of the orbitals (14 atoms, 9 k-points, spin-polarised, light settings): 5.2 min on 4 vCPUs (Intel Xeon).", "r²SCAN+rVV10 single point with independent-particle optics, 2 runs (14 atoms, 120 k-points, spin-polarised): 2.8 min (1 k-point for the optics, 66 empty bands) and 15 min (113 empty bands, k·p interpolation between the k-points) on 16 vCPUs.", "Together these used 26 vCPU-hours."]}}